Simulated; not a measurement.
{"formula": "Hf2Fe3Si4", "space_group": "Cmce", "property": "magnetic ground state among collinear orders", "method": {"name": "r²SCAN", "program": "dft", "known_error": "On metals of V to Ni other than oxides and halides in our tests, it told rightly whether a magnet has a net moment or is an antiferromagnet in 82 of 96, made strong magnets' net moments 14% too large on average, and gave moments to 13 of 22 that have no magnetic order. Its competing phases and elements may have used any of our builds. Put on one zero, their energies agreed within 0.13 meV per atom in nine of ten, but about one magnetic run in fifty ended in another state."}, "notes": ["The moments are spins alone, and a site's is that within a sphere whose radius is about 0.4 of its atom's shortest bond.", "A label such as Fe1 counts that element's sites, in the structure's order.", "The values with spin–orbit coupling rest on a further run, with no atom moved and the spins started along c. All the others leave it out.", "Moments that are too large can reverse the polarisation's sign, as they do in iron.", "r²SCAN puts the magnetic metals Cr, Fe and Co too low in energy beside many of their compounds, so one that has been made can seem unstable, most of all where that element is among its competing phases.", "In our tests r²SCAN made most magnetic metals' net moments too large, a few by over half. A weak moment can be several times too large, and even a large one may not be real."], "caution": "Some of these results are doubtful; see the notes after them.", "values": {"magnetic_order": "ferromagnetic", "kind_of_order_is_decided_in_this_method": true, "net_moment_μB_per_formula_unit": 3.98, "magnetisation_T": 0.38, "site_moments_μB": {"Fe1": 0.86, "Fe2": 1.74, "Si2": -0.06}, "spin_polarisation_at_fermi_level_percent": -14, "with_spin_orbit": {"sizes_of_spin_moments_μB": {"Fe": {"from": 0.86, "to": 1.74}}, "net_spin_moment_μB_per_formula_unit": 3.99}, "without_it_on_the_same_k_points": {"sizes_of_spin_moments_μB": {"Fe": {"from": 0.86, "to": 1.74}}, "net_spin_moment_μB_per_formula_unit": 3.99}, "list_of_orders": [{"order": "parallel spins", "energy_meV_per_magnetic_atom": 0}, {"order": "spins opposed in none of the Fe2–Fe2 pairs at 2.56 Å, none at 3.41 Å, all of the Fe1–Fe2 pairs at 3.88 Å and none of the Fe1–Fe1 pairs at 4.24 Å", "energy_meV_per_magnetic_atom": 6.9}, {"order": "spins opposed in none of the Fe2–Fe2 pairs at 2.56 Å, none at 3.41 Å, half of the Fe1–Fe2 pairs at 3.88 Å and none of the Fe1–Fe1 pairs at 4.24 Å", "energy_meV_per_magnetic_atom": 7.0}, {"order": "spins opposed in all of the Fe2–Fe2 pairs at 2.56 Å, none at 3.41 Å, half of the Fe1–Fe2 pairs at 3.88 Å and all of the Fe1–Fe1 pairs at 4.24 Å", "energy_meV_per_magnetic_atom": 69}]}, "structure": {"cell": {"a": 5.115, "b": 13.976, "c": 6.754}, "sites": [["Hf", "8f", 0, 0.1029, 0.3981], ["Fe", "4a", 0, 0, 0], ["Fe", "8e", 0.25, 0.2671, 0.25], ["Si", "8e", 0.25, 0.4368, 0.25], ["Si", "8f", 0, 0.1724, 0.02]], "relaxed_in": "r²SCAN", "starting_structure": "a calculated one from the Alexandria database"}, "ground_state": {"method": "r²SCAN", "program": "dft", "energy_above_hull_meV_per_atom": 30}, "notes_on_the_results": {"notes": ["By their coarse meshes of k-points, the list's energies can be several meV off.", "The polarisation is averaged over about 0.1 eV, and is negative since it favours the minority spin.", "This is the lowest state found from 22 collinear starts. The list's distances and energies, per Fe, are from rougher runs with fewer k-points, on the structure relaxed from parallel spins. With the two compared states relaxed and with the full k-points, the best other state lies 5.3 meV per Fe higher. The list leaves out further states, from +12.3 up."]}}